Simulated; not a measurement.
{"formula": "ZrNb", "space_group": "P4/nmm", "property": "plasma frequency and Fermi velocity", "method": {"name": "r²SCAN", "program": "The DFT code and BoltzTraP2 26.3.1", "known_error": "In our tests on 28 metals, its plasma frequencies missed the measured ones by 13% in the median and were mostly too high, most of all in the magnets Fe and FeSn, at 1.7 and 2.6 times the measured."}, "notes": ["BoltzTraP2 interpolated the bands from 228 irreducible k-points. The sums over the Fermi surface are at 300 K, without spin–orbit coupling. The plasma frequency is Drude's, unscreened. All electrons are taken to have one mean free path λ, which isn't calculated. Correlations that make electrons heavier are left out."], "structure": {"origin_choice": 2, "cell": {"a": 3.379, "c": 7.212}, "sites": [["Zr", "2c", 0.25, 0.25, 0.146], ["Nb", "2c", 0.25, 0.25, 0.5995]], "relaxed_in": "r²SCAN", "starting_structure": "a calculated one from the Alexandria database"}, "values": {"plasma_frequency_eV": 5.76, "rms_fermi_velocity_1e5_m_per_s": 4.31, "resistivity_times_mean_free_path_1e-16_ohm_m2": 6.76, "lowest_plasma_frequency_eV": 4.74, "highest_plasma_frequency_eV": 6.21, "resistivity_times_mean_free_path_along_best_axis_1e-16_ohm_m2": 5.73, "resistivity_times_mean_free_path_along_worst_axis_1e-16_ohm_m2": 10.5}, "ground_state": {"method": "r²SCAN", "program": "dft", "energy_above_hull_meV_per_atom": 55, "magnetic_order": "none"}, "notes_on_the_results": {"notes": ["The plasma frequency is 6.21 eV in the ab plane and 4.74 along c, with a root mean square of 5.76. On their own k-mesh, these sums have 1.41 states per eV and atom at the Fermi level.", "The resistivity times λ is 5.73 × 10⁻¹⁶ Ω m² in the ab plane and 10.5 along c, with a harmonic mean of 6.76."]}, "run_times": {"this_property": ["r²SCAN single point with band energies, 3 runs (4 atoms, 512 k-points): from 9 s (bands at 105 k-points) to 13 s (bands at 320 k-points) on 4 vCPUs (AMD EPYC), summing to 31 s.", "BoltzTraP2, band interpolation and Boltzmann transport, 2 runs (4 atoms, 6 bands): 5 s (105 irreducible k-points) and 6 s (228 irreducible k-points) on 4 vCPUs (AMD EPYC).", "Together these used 2.8 vCPU-minutes."]}}